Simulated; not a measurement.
{"formula": "Mg4ZnGa3", "space_group": "P4/mmm", "property": "orbital make-up of the electronic states", "method": {"name": "r²SCAN, with Löwdin's projections of the states", "program": "our DFT code", "known_error": "In our tests on 61 crystals, our DFT code and VASP agreed within 0.05 eV on a centre and 1 point on a share nine times in ten, but another choice of orbitals often changes a share by 10 to 60% of itself, and typically moves a centre by 0.1 eV, or by 0.3 for an early metal's d and 0.7 for a metal's p."}, "notes": ["Our DFT code projects the states on free atoms' orbitals, made orthogonal by Löwdin's method, and our own script averages over energy, so counts and shares are approximate.", "A shell's centre is the mean energy of the middle 80% of its filled states, over all its element's atoms, and its marks are the means around their 10% and 90% points. Its count includes its share of the bonds, so a formally empty shell has one too.", "In our tests against measurement (in arXiv:1505.05245 and arXiv:2007.11150), r²SCAN put the d states of Zn and Cd 1.6 to 3.2 eV too high.", "Energies are from the Fermi level, and states are counted down to −17 eV. A shell may have gaps between its marks, so its centre is a mean and needn't be a level. Weight in a distant band can pull a mark far out, and the centre too.", "Densities of states are of both spins, and are converged to about 5%, except beside narrow peaks and in dips. Those at the Fermi level are averaged over about 0.1 eV, so beside a steep edge they take in its tail.", "The rest of the states lies in shells that aren't named, such as most elements' outer s, or in no orbital, as between the atoms. Most metals' empty p shells aren't projected on, so their neighbours' counts and shares take in part of that weight."], "structure": {"cell": {"a": 4.712, "c": 6.574}, "sites": [["Mg", "4i", 0, 0.5, 0.2469], ["Zn", "1a", 0, 0, 0], ["Ga", "1b", 0, 0, 0.5], ["Ga", "1c", 0.5, 0.5, 0], ["Ga", "1d", 0.5, 0.5, 0.5]], "relaxed_in": "r²SCAN", "starting_structure": "a calculated one from the Alexandria database"}, "values": {"filled_shells": {"Zn 3d": {"electrons_per_atom": 10.0, "centre_eV": -7.7, "lower_mark_eV": -7.8, "upper_mark_eV": -7.5}, "Ga 4s": {"electrons_per_atom": 1.6, "centre_eV": -6.1, "lower_mark_eV": -8.9, "upper_mark_eV": -1.6}, "Ga 4p": {"electrons_per_atom": 3.0, "centre_eV": -3.01, "lower_mark_eV": -6.8, "upper_mark_eV": -0.6}}, "states_at_the_fermi_level_per_eV_per_atom": 0.32, "mean_states_per_eV_per_atom_in_ranges_from_the_fermi_level": {"−1.5 to 0 eV": 0.32, "−0.3 to 0 eV": 0.31, "0 to 0.3 eV": 0.3, "0 to 1.5 eV": 0.34}, "shares_at_the_fermi_level_percent": {"Ga 4p": 53, "Ga 4s": 12, "the rest": 36}, "states_at_the_fermi_level_per_eV_per_atom_of_its_element": {"Zn 3d": 0.006, "Ga 4s": 0.1, "Ga 4p": 0.45}}, "ground_state": {"method": "r²SCAN", "program": "our DFT code", "energy_above_hull_meV_per_atom": 63, "magnetic_order": "none"}, "notes_on_the_results": {"notes": ["Within 1.5 eV of the Fermi level the density of states, per eV and atom and averaged over about 0.1 eV, is highest (0.38) at +1.40 eV. Within 1.5 eV of the Fermi level it is lowest (0.25) at +0.35 eV.", "The remaining notes are on the crystal's structure and ground state.", "The crystal's relaxation began in space group Pmma with 16 atoms in the primitive cell, and ended within 0.03 Å of the higher symmetry of space group P4/mmm.", "Started from a learned potential's guess instead, DFT relaxes the crystal into another form, with space group Pmma and 18.22 Å³ per atom, which is 4 meV per atom lower."]}, "run_times": {"this_property": ["Our DFT code, r²SCAN single point with density of states (16 atoms, 192 k-points, 980-point k-mesh for the density of states): 29 s on 16 vCPUs (AMD EPYC)."]}}